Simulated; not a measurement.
{"formula": "Mg6GaBi", "space_group": "Amm2", "property": "electric field gradients and quadrupole couplings", "method": {"name": "r²SCAN", "program": "dft", "known_error": "In our tests on 74 crystals, 83 quadrupole couplings of various elements lay typically 10% from the measured ones, and within 25% four times in five, though small ones can be far off."}, "notes": ["The gradients are for atoms at rest. Vzz is the tensor's principal value of largest size. A coupling is the size of eQVzz/h, for the isotope's tabulated quadrupole moment Q (Stone, IAEA, INDC(NDS)-0833, 2021, and for Bi arXiv:2503.19488). A site's number counts its element's sites in the structure's order. The gradients are calculated with harder PAW data than usual, which can change the gradients at elements other than Bi by about a tenth.", "Spin–orbit coupling is left out, which can move the gradients at and beside Bi. In our tests it moved some heavy elements' by next to nothing, and Bi's in Bi₂Se₃ by over half."], "caution": "Some of these results are doubtful; see the notes after them.", "values": {"sites": {"Mg1": {"Vzz_1e21_V_per_m2": -0.46, "asymmetry": 0.89, "isotope": "25Mg", "quadrupole_coupling_size_MHz": 2.23, "highest_NQR_line_MHz": 0.6}, "Mg2": {"Vzz_1e21_V_per_m2": 0.22, "asymmetry": 0.83, "isotope": "25Mg", "quadrupole_coupling_size_MHz": 1.08, "highest_NQR_line_MHz": 0.294}, "Mg3": {"Vzz_1e21_V_per_m2": -0.73, "asymmetry": 0.21, "isotope": "25Mg", "quadrupole_coupling_size_MHz": 3.52, "highest_NQR_line_MHz": 1.05}, "Mg4": {"Vzz_1e21_V_per_m2": -0.57, "asymmetry": 0.88, "isotope": "25Mg", "quadrupole_coupling_size_MHz": 2.73, "highest_NQR_line_MHz": 0.737}, "Ga": {"Vzz_1e21_V_per_m2": 7.04, "asymmetry": 0.12, "isotope": "69Ga", "quadrupole_coupling_size_MHz": 29.1, "highest_NQR_line_MHz": 14.6}, "Bi": {"Vzz_1e21_V_per_m2": -8.06, "asymmetry": 0.8, "Vzz_axis": "along c", "isotope": "209Bi", "quadrupole_coupling_size_MHz": 82.3, "highest_NQR_line_MHz": 13.0}}}, "structure": {"cell": {"a": 5.134, "b": 6.507, "c": 10.833}, "sites": [["Mg", "2a", 0, 0, 0], ["Mg", "2a", 0, 0, 0.4962], ["Mg", "4d", 0, 0.2354, 0.2478], ["Mg", "4e", 0.5, 0.2499, 0.5782], ["Ga", "2b", 0.5, 0, 0.332], ["Bi", "2b", 0.5, 0, 0.8279]], "relaxed_in": "r²SCAN", "starting_structure": "a calculated one from the Alexandria database"}, "ground_state": {"method": "r²SCAN", "program": "dft", "energy_above_hull_meV_per_atom": 130, "magnetic_order": "none"}, "notes_on_the_results": {"notes": ["By Löwdin's projections, Bi's p orbital along the axis of Vzz holds 1.54 electrons, and the two across it 1.38 each on average. These counts move charge from anions to cations, so they compare only between sites with like neighbours, and to about 0.03 electron. In our tests an imbalance of under 0.2 electron followed the gradient poorly.", "At Mg1, Mg2, Mg3, Mg4 and Ga, a coarser mesh of k-points may change the gradient by up to a quarter, or by 0.04 × 10²¹ V/m² where it is small.", "Where the asymmetry is near 1, Vzz's sign and axis say little."]}, "run_times": {"this_property": ["r²SCAN single point with electric field gradients, 2 runs (8 atoms, 800 eV cutoff): 37 s (1,100 k-points) and 70 s (2,160 k-points) on 16 vCPUs (AMD EPYC).", "r²SCAN single point (8 atoms, 504 k-points): 34 s on 4 vCPUs (AMD EPYC).", "Together these used 31 vCPU-minutes."]}}